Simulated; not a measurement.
{"formula": "Na2SrCl4", "space_group": "Cmcm", "property": "relaxed structure and formation energy", "method": {"name": "r²SCAN+rVV10", "program": "dft"}, "notes": ["A learned potential took the relaxation's first steps, and DFT finished it. No distortion of lower symmetry was looked for, except any that an order of spins or orbitals brings, so the crystal may be unstable against one.", "The hull is built from a list of measured and predicted phases of these elements, in the same method. Most of those were relaxed by a learned potential and then loosely by DFT, which in a few left the potential's cell as it was.", "A label such as Cl1 counts that element's sites, in the structure's order.", "The formation energy is relative to bcc Na, fcc Sr (ferromagnetic in r²SCAN+rVV10, unlike the real metal; the moments lower that metal by about 8 meV per Sr atom) and Cl₂ molecules.", "The gap of a halide in r²SCAN+rVV10 is typically 25 to 35% too narrow, by our tests."], "values": {"formation_energy_eV_per_atom": -2.454, "energy_above_hull_meV_per_atom": 29, "cohesive_energy_eV_per_atom": 3.81, "band_gap_eV": 5.64, "gap_is_direct": false, "least_direct_gap_eV": 5.78, "density_g_per_cm3": 2.7, "volume_Å3_per_atom": 24.24, "magnetic_order": "none", "dimensions_of_bonding": 3, "is_polar": false, "nearest_neighbours_Å": {"Na–Cl": 2.7, "Sr–Cl": 2.87}, "neighbours": {"Na": "6 Cl at 2.70 to 2.85 Å [NaCl₆ octahedron, angles 87 to 94°]", "Sr": "8 Cl (2 at 2.87, 4 at 2.97 and 2 at 3.63 Å)", "Cl1": "4 Na at 2.73 Å and 2 Sr at 3.63 Å", "Cl2": "2 Na at 2.70 Å and 2 Sr at 2.87 Å", "Cl3": "3 Na (1 at 2.71 and 2 at 2.85 Å) and 2 Sr at 2.97 Å"}, "shortest_distances_of_other_pairs_Å": {"Na–Na": 3.74, "Sr–Sr": 3.99}, "lowest_mixture_of_other_formulas": [{"formula": "NaCl", "space_group": "Fm-3m", "share_of_atoms": 0.571, "formation_energy_eV_per_atom": -2.147, "structure_is_from": "the Materials Project"}, {"formula": "SrCl2", "space_group": "Pnma", "share_of_atoms": 0.429, "formation_energy_eV_per_atom": -2.932, "structure_is_by_analogy": true}], "energy_above_that_mixture_meV_per_atom": 29}, "structure": {"cell": {"a": 3.988, "b": 12.873, "c": 13.218}, "sites": [["Na", "8f", 0, 0.3701, 0.0631], ["Sr", "4c", 0, 0.1159, 0.25], ["Cl", "4a", 0, 0, 0], ["Cl", "4c", 0, 0.4551, 0.25], ["Cl", "8f", 0, 0.2771, 0.6207]], "relaxed_in": "r²SCAN+rVV10", "before_relaxation": {"source": "a calculated one from the Alexandria database", "space_group": "Cmcm", "cell": {"a": 4.04, "b": 13.322, "c": 13.497}, "sites": [["Na", "8f", 0, 0.373, 0.0634], ["Sr", "4c", 0, 0.1188, 0.25], ["Cl", "4a", 0, 0, 0], ["Cl", "4c", 0, 0.4627, 0.25], ["Cl", "8f", 0, 0.2784, 0.6213]]}}, "notes_on_the_results": {"notes": ["Through its 6 Cl, Na shares edges with 5 Na and 5 Sr, and corners with 3 Na (Na–Cl–Na 132 to 180°) and 2 Sr. Through its 8 Cl, Sr shares faces with 2 Sr, edges with 10 Na, and corners with 4 Na and 2 Sr.", "The SrCl₂ in the mixture lies 9 meV per atom below a measured form, which is in space group Fm-3m (COD 1541509).", "Learned potentials relaxed some other structures of this formula and put them higher, and DFT didn't calculate them, so one may still be lower. The nearest is in space group Pbam, and is estimated to lie about 40 meV per atom higher.", "The relaxed crystal is itself among the listed phases, one from Alexandria.", "No moments survive from a start with parallel spins.", "The band gap is indirect, from Γ to the zone-boundary point k = (0, 1, 0). The least direct gap lies at Γ. Here k is in the reciprocal axes of the conventional cell."], "on_the_method": {"known_error": "On compounds with a large volume per atom in our tests, it missed measured formation enthalpies by 0.06 eV per atom and volumes by 1.7% on average. Its competing phases and elements may have used any of our builds. Put on one zero, their energies agreed within 0.13 meV per atom in nine of ten, but about one magnetic run in fifty ended in another state."}}, "run_times": {"relaxation_and_ground_state": ["The learned potential PET-MAD, first guess at the structure, which DFT may not use (14 atoms): 14 s on 4 vCPUs (Intel Xeon).", "r²SCAN+rVV10 single point (14 atoms, 24 k-points, spin-polarised): 25 s on 4 vCPUs (Intel Xeon).", "r²SCAN+rVV10 single point (14 atoms, 180 k-points): 8 s on 16 vCPUs (Intel Xeon).", "r²SCAN+rVV10 relaxation (14 atoms, 24 k-points, 5 steps): 20 s on 4 vCPUs (Intel Xeon).", "r²SCAN+rVV10 single point with band energies (14 atoms, 40 k-points, bands at 50 k-points): 9 s on 16 vCPUs (Intel Xeon).", "r²SCAN+rVV10 single point with band energies, 2 runs (14 atoms, 40 k-points): 14 s (bands at 7 k-points) and 21 s (bands at 15 k-points) on 4 vCPUs (Intel Xeon).", "Together these used 11 vCPU-minutes."]}}